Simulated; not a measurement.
{"formula": "Th2PaN3", "space_group": "C2/m", "property": "relaxed structure and formation energy", "method": {"name": "r²SCAN", "program": "dft", "known_error": "On compounds of Pa to Cm in our tests, with or without rVV10, it missed over 50 measured formation enthalpies by 0.07 to 0.08 eV per atom and 147 volumes by 2.2% on average. Its competing phases and elements may have used any of our builds. Put on one zero, their energies agreed within 0.13 meV per atom in nine of ten, but about one magnetic run in fifty ended in another state."}, "notes": ["A learned potential took the relaxation's first steps, and DFT finished it. No distortion of lower symmetry was looked for, except any that an order of spins or orbitals brings, so the crystal may be unstable against one.", "The values with spin–orbit coupling rest on a further run, with no atom moved. All the others leave it out. With Pa to Cm we haven't tested the coupling's effect on the formation energy against measurement, and it can differ much between functionals and between programs.", "The hull is built from a list of measured and predicted phases of these elements, in the same method. Most of those were relaxed by a learned potential and then loosely by DFT, which in a few left the potential's cell as it was.", "In our tests the cohesive energies of Th to Cm missed by up to 1 eV per atom.", "The states at the Fermi level are averaged over about 0.1 eV.", "A label such as Th1 counts that element's sites, in the structure's order.", "The formation energy is relative to fcc Th, tetragonal Pa and N₂ molecules.", "Our list of phases has no other structure of this formula, so none was compared.", "Few compounds of Pa have been made, so a missing competing phase is likelier than usual.", "Thorium and protactinium have no stable isotopes, so this crystal is radioactive.", "DFT can miss strong correlation in the 5f bands of protactinium, so the real states at the Fermi level may be quite different."], "values": {"formation_energy_eV_per_atom": -1.75, "energy_above_hull_meV_per_atom": 0, "cohesive_energy_eV_per_atom": 7.19, "band_gap_eV": 0.0, "states_at_fermi_level_per_eV_per_atom": 0.44, "unenhanced_sommerfeld_coefficient_mJ_per_K2_per_mol_of_atoms": 1.04, "density_g_per_cm3": 12.37, "volume_Å3_per_atom": 16.49, "magnetic_order": "none", "formation_energy_with_spin_orbit_eV_per_atom": -1.754, "band_gap_with_spin_orbit_eV": 0.0, "states_at_fermi_level_with_spin_orbit_per_eV_per_atom": 0.45, "dimensions_of_bonding": 3, "is_polar": false, "nearest_neighbours_Å": {"Pa–N": 2.42, "Th–N": 2.54}, "neighbours": {"Th1": "6 N (2 at 2.57 and 4 at 2.65 Å), 8 Th (6 at 3.60 and 2 at 3.61 Å) and 4 Pa at 3.60 Å [ThN₆ octahedron, angles 85 to 95°]", "Th2": "6 N (2 at 2.54 and 4 at 2.55 Å), 6 Th (4 at 3.59 and 2 at 3.60 Å) and 6 Pa (2 at 3.59 and 4 at 3.60 Å) [ThN₆ octahedron, angles 85 to 95°]", "Th3": "6 N (2 at 2.56, 2 at 2.65 and 2 at 2.67 Å), 8 Th at 3.57 to 3.61 Å and 4 Pa at 3.60 Å [ThN₆ octahedron, angles 85 to 96°]", "Pa": "6 N (2 at 2.42 and 4 at 2.44 Å), 9 Th (1 at 3.59 and 8 at 3.60 Å) and 3 Pa (2 at 3.60 and 1 at 3.61 Å) [PaN₆ octahedron, angles 84 to 93°]", "N1": "2 Pa at 2.42 Å and 4 Th (1 at 2.54, 1 at 2.57 and 2 at 2.67 Å)", "N2": "2 Pa at 2.44 Å and 4 Th (1 at 2.55, 1 at 2.56 and 2 at 2.65 Å)"}, "lowest_mixture_of_other_formulas": [{"formula": "Th3PaN4", "space_group": "Cmmm", "share_of_atoms": 0.667, "formation_energy_eV_per_atom": -1.744, "structure_is_from": "Alexandria"}, {"formula": "ThPaN2", "space_group": "R-3m", "share_of_atoms": 0.333, "formation_energy_eV_per_atom": -1.762, "structure_is_from": "Alexandria"}], "energy_above_that_mixture_meV_per_atom": 0}, "structure": {"cell": {"a": 6.242, "b": 10.796, "c": 6.23, "beta": 109.5}, "sites": [["Th", "2a", 0, 0, 0], ["Th", "2d", 0, 0.5, 0.5], ["Th", "4g", 0, 0.3345, 0], ["Pa", "4h", 0, 0.167, 0.5], ["N", "4i", 0.2255, 0, 0.7224], ["N", "8j", 0.2494, 0.1733, 0.27]], "relaxed_in": "r²SCAN", "before_relaxation": {"source": "a calculated one from the Alexandria database", "space_group": "C2/m", "cell": {"a": 6.247, "b": 10.815, "c": 6.238, "beta": 109.49}, "sites": [["Th", "2a", 0, 0, 0], ["Th", "2d", 0, 0.5, 0.5], ["Th", "4g", 0, 0.3344, 0], ["Pa", "4h", 0, 0.167, 0.5], ["N", "4i", 0.2274, 0, 0.7259], ["N", "8j", 0.2491, 0.173, 0.2677]]}}, "notes_on_the_results": {"notes": ["Through their 6 N, Th1 and Th3 each share edges with 8 Th and 4 Pa, and corners with 2 Th (Th–N–Th 172 to 174°) and 4 Pa. Through its 6 N, Th2 shares edges with 6 Th and 6 Pa, and corners with 6 Th (Th–N–Th 172 to 174°). Through its 6 N, Pa shares edges with 9 Th and 3 Pa, and corners with 6 Th.", "The relaxed crystal is itself among the listed phases, one from Alexandria.", "No lower state came from starting with parallel or opposed spins."]}, "run_times": {"relaxation_and_ground_state": ["The learned potential PET-MAD, first guess at the structure, which DFT may not use (12 atoms): 18 s on 4 vCPUs (Intel Xeon).", "r²SCAN single point, 4 runs (12 atoms): from 7 s (192 k-points, light settings) to 34 s (60 k-points, spin-polarised) on 4 vCPUs, summing to 79 s.", "r²SCAN single point, 9 runs: from 15 s (12 atoms, 192 k-points, spin-polarised, light settings) to 39 s (24 atoms, 96 k-points, spin-polarised, light settings) on 16 vCPUs (Intel Xeon), summing to 3.8 min.", "r²SCAN relaxation, 2 runs (12 atoms): 22 s (6×6×6 k-mesh, 5 steps) and 40 s (8×8×8 k-mesh, 4 steps) on 16 vCPUs (Intel Xeon).", "r²SCAN single point with band energies (12 atoms, 294 k-points, bands at 306 k-points): 20 s on 16 vCPUs (Intel Xeon).", "r²SCAN single point with density of states (12 atoms, 5×5×5 k-mesh, 10×10×10 k-mesh for the density of states): 19 s on 16 vCPUs (Intel Xeon).", "r²SCAN+SOC single point with density of states (12 atoms, 5×5×5 k-mesh, 10×10×10 k-mesh for the density of states): 98 s on 16 vCPUs (Intel Xeon).", "Together these used 2.0 vCPU-hours."]}}